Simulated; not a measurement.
{"formula": "Y3CoAu", "space_group": "C2/m", "property": "magnetic ground state among collinear orders", "method": {"name": "r²SCAN", "program": "dft", "known_error": "On metals of V to Ni other than oxides and halides in our tests, it told rightly whether a magnet has a net moment or is an antiferromagnet in 82 of 96, made strong magnets' net moments 14% too large on average, and gave moments to 13 of 22 that have no magnetic order. Its competing phases and elements may have used any of our builds. Put on one zero, their energies agreed within 0.13 meV per atom in nine of ten, but about one magnetic run in fifty ended in another state."}, "notes": ["The moments are spins alone, and a site's is that within a sphere whose radius is about 0.4 of its atom's shortest bond.", "A label such as Y1 counts that element's sites, in the structure's order.", "The values with spin–orbit coupling rest on a further run, with no atom moved and the spins started along c. All the others leave it out.", "r²SCAN puts the magnetic metals Cr, Fe and Co too low in energy beside many of their compounds, so one that has been made can seem unstable, most of all where that element is among its competing phases.", "Plain r²SCAN's moments in the antiferromagnetic metals that we tested were about right where the measured ones are large, but 1 to 2 μB too high where those are about 2 μB or less. Plain r²SCAN also gives moments, small or large, to many metals that have no magnetic order."], "caution": "Some of these results are doubtful; see the notes after them.", "values": {"magnetic_order": "antiferromagnetic", "kind_of_order_is_decided_in_this_method": false, "net_moment_μB_per_formula_unit": 0.0, "site_moments_μB": {"Y1": [0.14, -0.14], "Y2": [0.06, -0.06], "Y3": [0.04, -0.04], "Co": [0.97, -0.97]}, "with_spin_orbit": {"sizes_of_spin_moments_μB": {"Co": 0.96}}, "without_it_on_the_same_k_points": {"sizes_of_spin_moments_μB": {"Co": 0.97}}, "list_of_orders": [{"order": "the ground state's order (spins opposed in none of the Co–Co pairs at 2.28 Å, none at 4.08 Å, all at 5.13 Å and all at 7.71 Å)", "energy_meV_per_magnetic_atom": -0.8}, {"order": "parallel spins on Co", "energy_meV_per_magnetic_atom": 0}, {"order": "spins opposed in none of the Co–Co pairs at 2.28 Å, none at 4.08 Å, none at 5.13 Å and all at 7.71 Å", "energy_meV_per_magnetic_atom": 0.0}, {"order": "spins opposed in none of the Co–Co pairs at 2.28 Å, none at 4.08 Å, all at 5.13 Å and none at 7.71 Å", "energy_meV_per_magnetic_atom": 4.7}, {"order": "spins opposed in all of the Co–Co pairs at 2.28 Å, all at 4.08 Å, none at 5.13 Å and all at 7.71 Å (0.6 μB on Co)", "energy_meV_per_magnetic_atom": 35}]}, "structure": {"cell": {"a": 10.069, "b": 6.351, "c": 8.438, "beta": 116.17}, "sites": [["Y", "4i", 0.0193, 0, 0.2215], ["Y", "4i", 0.2909, 0, 0.665], ["Y", "4i", 0.3199, 0, 0.1433], ["Co", "4g", 0, 0.3215, 0], ["Au", "4h", 0, 0.2741, 0.5]], "relaxed_in": "r²SCAN", "starting_structure": "a calculated one from the Alexandria database"}, "ground_state": {"method": "r²SCAN", "program": "dft", "energy_above_hull_meV_per_atom": 127}, "notes_on_the_results": {"notes": ["By their coarse meshes of k-points, the list's energies can be several meV off.", "The magnetic order is undecided, since the lowest states are too close to rank with confidence. The values are for one of them. Spins are parallel out to 4.08 Å, and opposed in all of the Co–Co pairs at 5.12 Å and in all at 5.95 Å. The spins form alternating (100) layers, 4.5 Å apart.", "This is the lowest state found from 12 collinear starts. The list's distances and energies, per Co, are from rougher runs with fewer k-points, on the structure relaxed from parallel spins. With the two compared states relaxed and with the full k-points, this state lies 1.5 meV per Co below the state whose large Co spins are parallel. The list leaves out further states, from +7.7 up."]}}